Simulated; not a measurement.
{"formula": "RbLaHgCl6", "space_group": "P-31c", "property": "relaxed structure and formation energy", "method": {"name": "r²SCAN+rVV10", "program": "dft"}, "notes": ["A learned potential took the relaxation's first steps, and DFT finished it. No distortion of lower symmetry was looked for, except any that an order of spins or orbitals brings, so the crystal may be unstable against one.", "The values with spin–orbit coupling rest on a further run, with no atom moved. All the others leave it out.", "The hull is built from a list of measured and predicted phases of these elements, in the same method. Most of those were relaxed by a learned potential and then loosely by DFT, which in a few left the potential's cell as it was.", "Our list of phases has no other structure of this formula, so none was compared.", "The gap of a halide in r²SCAN+rVV10 is typically 25 to 35% too narrow, by our tests."], "structure": {"cell": {"a": 7.113, "c": 13.693}, "sites": [["Rb", "2b", 0, 0, 0], ["La", "2c", "1/3", "2/3", 0.25], ["Hg", "2d", "2/3", "1/3", 0.25], ["Cl", "12i", 0.0123, 0.3802, 0.6346]], "relaxed_in": "r²SCAN+rVV10", "before_relaxation": {"source": "a calculated one from the Alexandria database", "space_group": "P-31c", "cell": {"a": 7.199, "c": 14.483}, "sites": [["Rb", "2b", 0, 0, 0], ["La", "2c", "1/3", "2/3", 0.25], ["Hg", "2d", "2/3", "1/3", 0.25], ["Cl", "12i", 0.0083, 0.3773, 0.6405]]}}, "values": {"formation_energy_eV_per_atom": -1.994, "energy_above_hull_meV_per_atom": 101, "cohesive_energy_eV_per_atom": 3.51, "band_gap_eV": 3.4, "gap_is_direct": true, "least_direct_gap_eV": 3.4, "density_g_per_cm3": 3.53, "volume_Å3_per_atom": 33.33, "magnetic_order": "none", "formation_energy_with_spin_orbit_eV_per_atom": -1.989, "band_gap_with_spin_orbit_eV": 3.37, "least_direct_gap_with_spin_orbit_eV": 3.37, "dimensions_of_bonding": 3, "is_polar": false, "nearest_neighbours_Å": {"Hg–Cl": 2.68, "La–Cl": 2.8, "Rb–Cl": 3.24}, "neighbours": {"Rb": "6 Cl at 3.24 Å [RbCl₆ octahedron]", "La": "6 Cl at 2.80 Å [LaCl₆ octahedron, angles 81 to 98°]", "Hg": "6 Cl at 2.68 Å [HgCl₆ octahedron, angles 85 to 98°]", "Cl": "1 Hg at 2.68 Å, 1 La at 2.80 Å and 1 Rb at 3.24 Å"}, "lowest_mixture_of_other_formulas": [{"formula": "RbHgCl3", "space_group": "Pnma", "share_of_atoms": 0.556, "formation_energy_eV_per_atom": -1.474, "structure_is_by_analogy": true}, {"formula": "LaCl3", "space_group": "P6_3/m", "share_of_atoms": 0.444, "formation_energy_eV_per_atom": -2.871, "structure_is_from": "the Materials Project"}], "energy_above_that_mixture_meV_per_atom": 101}, "notes_on_the_results": {"notes": ["Through its 6 Cl, La shares edges with 3 Hg. Through its 6 Cl, Hg shares edges with 3 La. That count leaves out Rb.", "The formation energy is relative to bcc Rb, double hcp La, solid Hg and Cl₂ molecules.", "No moments survive from a start with parallel spins.", "The band gap is direct, at Γ."], "on_the_method": {"known_error": "On compounds with a large volume per atom in our tests, it missed measured formation enthalpies by 0.06 eV per atom and volumes by 1.7% on average. Its competing phases and elements may have used any of our builds. Put on one zero, their energies agreed within 0.13 meV per atom in nine of ten, but about one magnetic run in fifty ended in another state."}}, "run_times": {"relaxation_and_ground_state": ["The learned potential PET-MAD, first guess at the structure, which DFT may not use (18 atoms): 14 s on 4 vCPUs (AMD EPYC).", "r²SCAN+rVV10 single point, 2 runs (18 atoms): 8 s (75 k-points) and 16 s (32 k-points, spin-polarised) on 16 vCPUs (Intel Xeon).", "r²SCAN+rVV10 single point (18 atoms, 12 k-points): 16 s on 4 vCPUs (Intel Xeon).", "r²SCAN+rVV10 relaxation, 2 runs (18 atoms, 32 k-points): 9 s (2 steps) and 24 s (8 steps) on 16 vCPUs (Intel Xeon).", "r²SCAN+rVV10 single point with band energies (18 atoms, 32 k-points, bands at 28 k-points): 13 s on 16 vCPUs (Intel Xeon).", "r²SCAN+rVV10 single point with band energies (18 atoms, 32 k-points, bands at 3 k-points): 25 s on 4 vCPUs (Intel Xeon).", "r²SCAN+rVV10+SOC single point with band energies (18 atoms, 12 k-points, bands at 8 k-points): 21 s on 16 vCPUs (Intel Xeon).", "Together these used 28 vCPU-minutes."]}}